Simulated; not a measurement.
{"step": "Rh(EtCp)(cod)* → Rh(cod)* + (EtCp)*", "covered_by": "H*, 16 in the cell, or 10.2 a nm²", "abbreviations": {"EtCp": "ethylcyclopentadienyl, C7H9", "cod": "1,5-cyclooctadiene, C8H12"}, "face": "Rh(111)", "about": "Part of a network of reactions for the thermal atomic layer deposition of Rh on itself. The slab was cut from the crystal at rev-vdW-DF2's lattice (a = 3.811 Å), and is 6.6 Å thick, with its lowest 50% of atoms held. In rev-vdW-DF2's tests of this slab with Cl, CO and an adatom, a finer k-mesh than the energies' moved an energy of adsorption by up to 0.01 eV (0.6%), a wider cell (where the site was the same) by 0.04 eV (2.1%), and more held layers by 0.06 eV (3.0%), where the percentages are of those energies' mean size. The clean slab has no moment in rev-vdW-DF2, but r²SCAN+rVV10 has a magnetic state that is 3 meV an atom lower, which isn't used.", "method": "Plane-wave PAW DFT in our DFT code. rev-vdW-DF2 made the structures and vibrations, from starts that learned potentials proposed, and r²SCAN+rVV10, optB88-vdW and RPBE are single points on those structures. optB88-vdW is close kin to rev-vdW-DF2, so their agreement shows little. RPBE has no dispersion, so it binds large fragments too weakly, to the slab and to each other. A star marks what is adsorbed. Energies are electronic, with no zero-point energy unless they say so. PET-MAD ran with D3 dispersion. The slab is Rh100, with its lowest 50 atoms held, in a cell of 1.57 nm² by 27.5 Å, with a dipole correction. Its k-mesh is 2×2 shifted for structures and 3×3 for energies, which are extrapolated from a Gaussian smearing of 0.2 eV. Each energy had a search for lower electronic states. rev-vdW-DF2's also tested for a magnet, and the other methods have spin only where it found one. In a bond or a structure the slab's atoms are marked (s) and the layer's (l), and z is from the slab's highest atom under the layer alone. Atoms count as bonded within 1.22 times the sum of their covalent radii plus 0.1 Å, and hollows of different stacking aren't told apart. Wavenumbers are with the slab held still, so by the reduced mass the stretch of a bond to one of its atoms is too low, by up to about half where that atom is much the lighter. The layer is held still too, so the stretch of a heavy atom's bond to one of its light atoms can be several times too low. The layer's copies are spectators, and whatever the equation names is added to them. Every structure has that same count, which stay whole on the slab but are arranged anew, and its energy is taken against the layer alone, as its own search arranged it, which needn't be the lowest way. What is added can squeeze the spectators into the rest of a small cell, which can cost more than on a wide face at this coverage. Only a metal atom that is added, bare or in a complex, may bond to spectators, and not if one of its ligands is their like. Any other bond to one counts as another species, and so as another step. Whether such a layer would form, or last at a process's temperature, isn't tested here. Each reactant and product is at its lowest found, in a cell of its own with the whole layer. But Rh(EtCp)(cod)* was sought by landing the free molecule, so a lower form may lie behind a barrier. A path may pass through such a form, and the values still count from the given one.", "the_layer_alone_in_rev-vdW-DF2": {"copies_by_their_bonds": {"H to 3 Rh": 16}}, "search": "The learned potential PET-MAD began 32 scans, tried tops in 128 further arrangements of the spectators, and refined the lowest. DFT tried 2 of its lowest paths, and a lower one may exist. Moves between sites, of the spectators too, are taken to be faster than the step.", "known_errors": ["Against 15 barriers of small molecules on Ru, Rh, Ir and NiAl, derived from measurements (three are those of functionals that match molecular beams, one of them RPBE), the mean absolute error was 0.41 eV (46% of the mean size) in rev-vdW-DF2, 0.50 (55%) in r²SCAN+rVV10, 0.35 (39%) in optB88-vdW and 0.16 (18%) in RPBE. On average rev-vdW-DF2 put the 7 from the gas 0.56 eV (77%) too low, the 5 splittings on the surface 0.29 eV (31%) too low and the 3 recombinations 0.28 eV (22%) too high. In rev-vdW-DF2, 29 differences between them of over 0.2 eV (0.87 on average) were 58% off, and 86% had the right sign. So rev-vdW-DF2 missed our pass mark (0.2 eV and 25%, with differences under 50% off and 85% right in sign). RPBE met it. Trends between faces are barely tested. No measured case had a halogen, a precursor or a large ligand, or was on Mo or a silicide.", "In all 26 whole reactions that were checked against tabulated enthalpies (of metal halides, carbonyls and RuO₄), all four methods put the way from the gaseous precursor to the film too far uphill, by a mean 1.6 to 1.9 eV a molecule (47% to 57% of the mean size). Their spread doesn't show this error, and how it's shared among the steps is unknown.", "That check is of clean faces. Among spectators only two values were checked, water's binding among O on Ru and CO's barrier to burning among O on Rh (with 0.44 of a layer, against the measured 0.5), and the mean absolute error was 0.18 eV (20% of the mean size) in rev-vdW-DF2, 0.33 (37%) in r²SCAN+rVV10, 0.18 (21%) in optB88-vdW and 0.27 (30%) in RPBE. These are too few for a pass.", "A lower arrangement may exist. A fragment that is no step's reactant has seldom had such a start.", "It found one for 1 of the 2 that had none.", "In 14 random cases with no spin in the narrower cells, VASP's r²SCAN+rVV10 gave the saddles' heights over their two ends within 0.008 eV of this program's on average (1.0% of their mean size), and 0.04 eV at worst."], "outcome": "On the lowest proposed path DFT couldn't converge this step's saddle, so the barrier is only an estimate, which may be too high or too low. The top is no stationary point: DFT relaxed it with its reacting coordinates held where PET-MAD's path was highest, and with springs on any other bond within the adsorbate that was about to part. Its distances from the slab were held too, as a first relaxation slid away from that point or was otherwise unsound. ", "in_rev-vdW-DF2": {"apart": {"Rh(EtCp)(cod)*": "C to 1 Rh (×2)"}, "at_the_top": {"bonds_to_the_slab_Å": {"C9–Rh(s)": [2.17], "C10–Rh(s)": [2.21], "C12–Rh(s)": [2.23], "C14–Rh(s)": [2.24], "C16–Rh(s)": [2.26]}, "own_bonds_Å": {"C2–C6": 1.52, "C6–C9": 1.53, "C9–C10": 1.48, "Rh1–C12": 2.39, "C10–C12": 1.46, "Rh1–C14": 2.19, "C12–C14": 1.48, "Rh1–C16": 2.36, "C9–C16": 1.49, "C14–C16": 1.47, "Rh1–C18": 2.1, "Rh1–C20": 2.12, "C18–C20": 1.42, "C20–C22": 1.52, "C22–C25": 1.54, "Rh1–C28": 2.11, "C25–C28": 1.51, "Rh1–C30": 2.1, "C28–C30": 1.42, "C30–C32": 1.52, "C18–C35": 1.51, "C32–C35": 1.54}, "bader_charge_e": 0.18, "bader_charges_e": {"Rh1": 0.47, "C2": 0.02, "C6": 0.05, "C9": -0.08, "C10": -0.11, "C12": -0.16, "C14": -0.16, "C16": -0.17, "C18": -0.06, "C20": -0.09, "C22": 0.06, "C25": 0.06, "C28": -0.09, "C30": -0.07, "C32": 0.05, "C35": 0.05}, "work_function_eV": {"the_layer_alone": 5.46, "with_it": 3.81}, "to_the_nearest_spectators_Å": ["H17–H(l) 2.98", "H15–H(l) 3.01", "H13–H(l) 3.03"]}}, "notes": ["The clean face's top is no saddle.", "The two faces' tops are bound in unlike ways, so their difference includes a change of path.", "In RPBE the reactant lies above the free molecule at this structure, so barriers and rates from that state mean little there."], "doubts": ["The barrier to getting through the layer from the gas has no estimate here, and may be what limits this step."], "run_times": ["a search for a fragment's layers with the learned potential PET-MAD (137 atoms): 1,607 s on 16 vCPUs (AMD EPYC).", "anneals by molecular dynamics, and relaxations with a learned potential, and not DFT (116 atoms): 69 s on one shared H100.", "relaxations with a learned potential, and not DFT (116 atoms): 1 s on one shared H100.", "rev-vdW-DF2 relaxation of a slab in our DFT code, 4 runs (116 atoms): 57 to 90 s each on 16 vCPUs (AMD EPYC).", "rev-vdW-DF2 single point on a slab in our DFT code, with a search for lower electronic states, 4 runs (116 to 153 atoms): 74 to 2,078 s each on 16 vCPUs (AMD EPYC, Intel Xeon).", "a search for a fragment's poses with the learned potential PET-MAD (137 atoms): 1,999 s on 16 vCPUs (Intel Xeon).", "a search for a step's saddles with the learned potential PET-MAD, 2 runs (137 to 153 atoms): 4,645 to 6,879 s each on 16 vCPUs (Intel Xeon).", "a search for a fragment's poses among spectators with the learned potential PET-MAD (153 atoms): 858 s on 16 vCPUs (Intel Xeon).", "rev-vdW-DF2 search for a saddle and its ends in our DFT code, with the learned potential PET-MAD choosing the steps, 2 runs (153 atoms): 18,655 to 24,285 s each on 16 vCPUs (Intel Xeon).", "r²SCAN+rVV10 single point on a slab in our DFT code, with a search for lower electronic states, 2 runs (116 to 153 atoms): 533 to 596 s each on 16 vCPUs (AMD EPYC, Intel Xeon).", "optB88-vdW single point on a slab in our DFT code, with a search for lower electronic states, 2 runs (116 to 153 atoms): 119 to 311 s each on 16 vCPUs (AMD EPYC, Intel Xeon).", "RPBE single point on a slab in our DFT code, with a search for lower electronic states, 2 runs (116 to 153 atoms): 121 to 174 s each on 16 vCPUs (AMD EPYC, Intel Xeon).", "rev-vdW-DF2 relaxation of a held top in our DFT code, with the learned potential PET-MAD choosing the steps, 2 runs (153 atoms): 156 to 289 s each on 16 vCPUs (AMD EPYC, Intel Xeon).", "rev-vdW-DF2 force constants of an adsorbate by finite differences in our DFT code, 7 runs (153 atoms): 1,516 to 4,806 s each on 16 vCPUs (Intel Xeon)."]}